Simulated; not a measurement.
{"formula": "V3Cr2B6", "space_group": "Cmmm", "property": "electric field gradients and quadrupole couplings", "method": {"name": "r²SCAN", "program": "dft", "known_error": "In our tests on 74 crystals, 83 quadrupole couplings of various elements lay typically 10% from the measured ones, and within 25% four times in five, though small ones can be far off."}, "notes": ["The gradients are for atoms at rest. Vzz is the tensor's principal value of largest size. A coupling is the size of eQVzz/h, for the isotope's tabulated quadrupole moment Q (Stone, IAEA, INDC(NDS)-0833, 2021). A site's number counts its element's sites in the structure's order.", "The remaining notes are on the crystal's structure and ground state.", "r²SCAN puts the magnetic metals Cr, Fe and Co too low in energy beside many of their compounds, so one that has been made can seem unstable, most of all where that element is among its competing phases."], "caution": "Some of these results are doubtful; see the notes after them.", "structure": {"cell": {"a": 2.948, "b": 20.958, "c": 2.972}, "sites": [["V", "2a", 0, 0, 0], ["V", "4j", 0, 0.1939, 0.5], ["Cr", "4i", 0, 0.3831, 0], ["B", "4i", 0, 0.2741, 0], ["B", "4j", 0, 0.0858, 0.5], ["B", "4j", 0, 0.4587, 0.5]], "relaxed_in": "r²SCAN", "starting_structure": "a calculated one, made by putting other elements into a structure from the Materials Project or the Crystallography Open Database and relaxing it with the learned potential PET-OMat"}, "values": {"sites": {"V1": {"Vzz_1e21_V_per_m2": 1.15, "asymmetry": 0.2, "isotope": "51V", "quadrupole_coupling_size_MHz": 1.45, "highest_NQR_line_MHz": 0.31}, "V2": {"Vzz_1e21_V_per_m2": -0.57, "asymmetry": 0.3, "isotope": "51V", "quadrupole_coupling_size_MHz": 0.714, "highest_NQR_line_MHz": 0.152}, "Cr": {"Vzz_1e21_V_per_m2": -2.01, "asymmetry": 0.73, "isotope": "53Cr", "quadrupole_coupling_size_MHz": 7.31, "highest_NQR_line_MHz": 3.96}, "B1": {"Vzz_1e21_V_per_m2": -0.12, "asymmetry": 0.33, "Vzz_axis": "along c", "isotope": "11B", "quadrupole_coupling_size_MHz": 0.117, "highest_NQR_line_MHz": 0.06}, "B2": {"Vzz_1e21_V_per_m2": 0.17, "asymmetry": 0.41, "Vzz_axis": "along c", "isotope": "11B", "quadrupole_coupling_size_MHz": 0.163, "highest_NQR_line_MHz": 0.084}, "B3": {"Vzz_1e21_V_per_m2": -0.14, "asymmetry": 0.66, "Vzz_axis": "along b (towards a neighbouring B)", "isotope": "11B", "quadrupole_coupling_size_MHz": 0.133, "highest_NQR_line_MHz": 0.071}}}, "ground_state": {"method": "r²SCAN", "program": "dft", "energy_above_hull_meV_per_atom": 16, "magnetic_order": "none"}, "notes_on_the_results": {"notes": ["By Löwdin's projections, B1's p orbital along the axis of Vzz holds 0.94 electrons, and the two across it 0.90 each on average; B2's p orbital along the axis of Vzz holds 0.90 electrons, and the two across it 0.88 each on average; B3's p orbital along the axis of Vzz holds 0.88 electrons, and the two across it 0.89 each on average. These counts move charge from anions to cations, so they compare only between sites with like neighbours, and to about 0.03 electron. In our tests an imbalance of under 0.2 electron followed the gradient poorly.", "At V1, V2 and Cr, a coarser mesh of k-points may change the gradient by up to a quarter, or by 0.04 × 10²¹ V/m² where it is small."]}, "run_times": {"this_property": ["r²SCAN single point with electric field gradients (11 atoms, 2,625 k-points): 11 s on 16 vCPUs (AMD EPYC).", "r²SCAN single point with electric field gradients (11 atoms, 1,040 k-points): 25 s on 4 vCPUs (AMD EPYC).", "r²SCAN single point (11 atoms, 1,040 k-points): 22 s on 4 vCPUs (AMD EPYC).", "Together these used 6.1 vCPU-minutes."]}}